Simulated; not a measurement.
{"formula": "Al2Mo3O12", "space_group": "Pbcn", "property": "core-level shift in X-ray photoemission", "of": {"line": "Al 2p", "reference": "aluminium, in space group 225"}, "method": {"name": "r²SCAN without spin–orbit coupling, with a core electron taken out of one atom in a supercell of 68 atoms, and the valence electrons relaxed (ΔSCF). Our own script subtracts the reference crystal's result", "program": "VASP 6.6.1, with our DFT code and pydefect 0.10.1 for a charged supercell's images", "known_error": "In our tests on 16 lines of oxides with a gap, 11 shifts were 0.4 to 1.5 eV above the measured ones, by 1.1 on average, and the others, which were Ti's and those of the narrow-gap Bi₂O₂Se, were up to 0.8 below them."}, "notes": ["The hole leaves the supercell charged. The screening part includes a correction of +0.64 eV for its periodic images, with the electrons' permittivity of 3.0 to 3.1 that our DFT code gives in r²SCAN.", "Where Al is bonded to oxygen or fluorine, as here, its line is less sure than usual. In our tests on oxides, a second code's shifts differed from VASP's by 0.3 to 0.5 eV.", "Counted from the valence band's top, as the known error's measurements of such crystals are too, a shift tells as much of that top as of the atom's charge. Counted from the Fermi level, as most spectra are, the line would lie higher by up to that top's real distance from the conduction band. The top is r²SCAN's, whose error differs between kinds of state, so a small shift between two crystals with unlike tops may be the functional's.", "A positive shift is a higher binding energy than the reference's. The initial-state part is from the level's depth in the ground state, and the screening part is positive where the hole is screened less well than in the reference. Satellites, vibrations and surfaces are left out.", "The level's depth is from the crystal's own cell, and the screening part from two runs of the supercell with the same settings, with the hole and without. There the hole's atom is a species of its own, and the others may have softer PAW files.", "The reference was calculated at its measured structure.", "The remaining notes are on the crystal's structure and ground state.", "In a wide-gap oxide of Ti, V, Nb, Ta, Mo or W, the gap in r²SCAN is typically 0 to 15% below the measured edge of absorption, by our tests."], "structure": {"cell": {"a": 12.54, "b": 9.047, "c": 9.129}, "sites": [["Al", "8d", 0.1195, 0.2502, 0.0356], ["Mo", "4c", 0, 0.5242, 0.25], ["Mo", "8d", 0.1452, 0.1019, 0.3799], ["O", "8d", 0.0207, 0.1795, 0.4239], ["O", "8d", 0.0628, 0.3652, 0.8826], ["O", "8d", 0.0965, 0.4101, 0.1667], ["O", "8d", 0.1401, 0.0907, 0.9069], ["O", "8d", 0.1723, 0.1365, 0.1935], ["O", "8d", 0.2439, 0.1802, 0.4929]], "relaxed_in": "r²SCAN", "starting_structure": "a calculated one from the Materials Project"}, "values": {"binding_energy_from_the_valence_band_top_eV": 72.02, "binding_energy_shift_eV": -0.68, "initial_state_part_eV": -3.02, "screening_part_eV": 2.33, "counted_from": "the valence band's top", "reference_counted_from": "the Fermi level"}, "ground_state": {"method": "r²SCAN", "program": "our DFT code", "energy_above_hull_meV_per_atom": 0, "magnetic_order": "none"}, "run_times": {"this_property": ["Our DFT code, r²SCAN DFPT permittivity and Born charges with their ground state (68 atoms, 8 k-points): 6.6 min on 16 vCPUs (AMD EPYC).", "pydefect, image-charge correction: 1 s on 4 vCPUs (Intel Xeon).", "Its runs, timed or not, include those on its reference."]}}